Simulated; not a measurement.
{"formula": "BaNi5P3", "space_group": "Cmcm", "property": "electric field gradients and quadrupole couplings", "method": {"name": "r²SCAN", "program": "our DFT code", "known_error": "In our tests on 74 crystals, 83 quadrupole couplings of various elements lay typically 10% from the measured ones, and within 25% four times in five, though small ones can be far off."}, "notes": ["The gradients are for atoms at rest. Vzz is the tensor's principal value of largest size. A coupling is the size of eQVzz/h, for the isotope's tabulated quadrupole moment Q (Stone, IAEA, INDC(NDS)-0833, 2021). A site's number counts its element's sites in the structure's order."], "caution": "Some of these results are doubtful; see the notes after them.", "structure": {"cell": {"a": 3.618, "b": 11.86, "c": 11.726}, "sites": [["Ba", "4c", 0, 0.1645, 0.25], ["Ni", "4a", 0, 0, 0], ["Ni", "8f", 0, 0.1962, 0.5631], ["Ni", "8f", 0, 0.4489, 0.145], ["P", "4c", 0, 0.8884, 0.25], ["P", "8f", 0, 0.3808, 0.5317]], "relaxed_in": "r²SCAN", "starting_structure": "a calculated one from the Alexandria database"}, "values": {"sites": {"Ba": {"Vzz_1e21_V_per_m2": 10.5, "asymmetry": 0.31, "Vzz_axis": "along a", "isotope": "137Ba", "quadrupole_coupling_size_MHz": 60.2, "highest_NQR_line_MHz": 30.6}, "Ni1": {"Vzz_1e21_V_per_m2": -2.72, "asymmetry": 0.71, "isotope": "61Ni", "quadrupole_coupling_size_MHz": 10.6, "highest_NQR_line_MHz": 5.76}, "Ni2": {"Vzz_1e21_V_per_m2": -0.36, "asymmetry": 0.57, "isotope": "61Ni", "quadrupole_coupling_size_MHz": 1.41, "highest_NQR_line_MHz": 0.743}, "Ni3": {"Vzz_1e21_V_per_m2": -2.15, "asymmetry": 0.73, "isotope": "61Ni", "quadrupole_coupling_size_MHz": 8.41, "highest_NQR_line_MHz": 4.57}, "P1": {"Vzz_1e21_V_per_m2": 2.53, "asymmetry": 0.22}, "P2": {"Vzz_1e21_V_per_m2": -1.34, "asymmetry": 0.69}}}, "ground_state": {"method": "r²SCAN", "program": "our DFT code", "energy_above_hull_meV_per_atom": 43, "magnetic_order": "none"}, "notes_on_the_results": {"notes": ["The gradient at Ni1, Ni2 and Ni3 is less sure than the known error says. In our repeats of gradients over 0.3 × 10²¹ V/m² that passed our other checks, our DFT code's and VASP's sizes differed by over a quarter at 17 of 48 sites of Ni and 12 of 44 of Ir, against 4% of all others.", "At Ni1, Ni2, Ni3, P1 and P2, a coarser mesh of k-points may change the gradient by up to a quarter, or by 0.04 × 10²¹ V/m² where it is small."]}, "run_times": {"this_property": ["Our DFT code, r²SCAN single point with electric field gradients, 2 runs (18 atoms): 40 s (432 k-points) and 69 s (768 k-points) on 16 vCPUs (Intel Xeon)."]}}